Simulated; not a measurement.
{"formula": "C6H4Cl3N", "space_group": "P2_1", "property": "relaxed structure and formation energy", "method": {"name": "r²SCAN+rVV10", "program": "dft", "known_error": "On molecular and organic crystals with hydrogen in our tests, none with a Hubbard U, it put 14 formation energies 0.1 eV per atom below their measured enthalpies, and made volumes 5% too small, on average. Its competing phases and elements may have used any of our builds. Put on one zero, their energies agreed within 0.13 meV per atom in nine of ten, but about one magnetic run in fifty ended in another state."}, "notes": ["The hull is built from a list of measured and predicted phases of these elements, in the same method. Most of those were relaxed by a learned potential and then loosely by DFT, which in a few left the potential's cell as it was.", "The formation energy leaves out zero-point energy, which matters with so much hydrogen, and in our tests those of compounds rich in N–H bonds lay 0.06 to 0.19 eV per atom below their measured enthalpies.", "The cohesive energy is relative to free atoms, and not to free molecules.", "An organic compound can lie far above the hull and still keep, since its bonds change only over high barriers.", "The groups are judged by their atoms' distances, and leave out bonds to metals.", "A label such as C1 counts that element's sites, in the structure's order.", "The formation energy is relative to graphite, H₂ molecules, N₂ molecules and Cl₂ molecules.", "Our list of phases has no other structure of this formula, so none was compared.", "In a crystal of molecules, the gap in r²SCAN+rVV10 was typically 35 to 45% narrower than by G₀W₀ in our tests."], "structure": {"cell": {"a": 13.029, "b": 3.741, "c": 15.671, "beta": 111.34}, "sites": [["C", "2a", 0.1096, 0, 0.4194], ["C", "2a", 0.1352, 0.9508, 0.5126], ["C", "2a", 0.1467, 0.7455, 0.0163], ["C", "2a", 0.1782, 0.8035, 0.1098], ["C", "2a", 0.1839, 0.1589, 0.3864], ["C", "2a", 0.2187, 0.8398, 0.9733], ["C", "2a", 0.2367, 0.0675, 0.5726], ["C", "2a", 0.2799, 0.9517, 0.16], ["C", "2a", 0.2848, 0.2693, 0.4484], ["C", "2a", 0.3151, 0.234, 0.5437], ["C", "2a", 0.3221, 0.996, 0.02], ["C", "2a", 0.3495, 0.0442, 0.1145], ["H", "2a", 0.0681, 0.6254, 0.977], ["H", "2a", 0.0785, 0.8214, 0.5387], ["H", "2a", 0.1638, 0.1961, 0.3137], ["H", "2a", 0.3052, 0.9947, 0.2331], ["H", "2a", 0.3568, 0.1205, 0.9083], ["H", "2a", 0.4206, 0.3807, 0.6694], ["H", "2a", 0.452, 0.2662, 0.0073], ["H", "2a", 0.4557, 0.5267, 0.5815], ["N", "2a", 0.3938, 0.0793, 0.9764], ["N", "2a", 0.4159, 0.3395, 0.6044], ["Cl", "2a", 0.0166, 0.3547, 0.6571], ["Cl", "2a", 0.0888, 0.6853, 0.1644], ["Cl", "2a", 0.1802, 0.7574, 0.8572], ["Cl", "2a", 0.2693, 0.0006, 0.6891], ["Cl", "2a", 0.3798, 0.4576, 0.4075], ["Cl", "2a", 0.4778, 0.2242, 0.1772]], "relaxed_in": "r²SCAN+rVV10", "before_relaxation": {"source": "a measured one from the Crystallography Open Database", "space_group": "P2_1", "cell": {"a": 13.193, "b": 3.791, "c": 15.774, "beta": 111.55}, "sites": [["C", "2a", 0.111, 0, 0.4197], ["C", "2a", 0.1368, 0.9531, 0.5123], ["C", "2a", 0.1493, 0.7419, 0.0154], ["C", "2a", 0.18, 0.7969, 0.108], ["C", "2a", 0.1835, 0.1547, 0.3861], ["C", "2a", 0.2202, 0.838, 0.9733], ["C", "2a", 0.2375, 0.0686, 0.5713], ["C", "2a", 0.2807, 0.9428, 0.1585], ["C", "2a", 0.2838, 0.2646, 0.4477], ["C", "2a", 0.3143, 0.2302, 0.5422], ["C", "2a", 0.3224, 0.9899, 0.0198], ["C", "2a", 0.3494, 0.0349, 0.1138], ["H", "2a", 0.0838, 0.6525, 0.9839], ["H", "2a", 0.0882, 0.8485, 0.5361], ["H", "2a", 0.1672, 0.1785, 0.3218], ["H", "2a", 0.3036, 0.9805, 0.2218], ["H", "2a", 0.362, 0.1155, 0.9214], ["H", "2a", 0.423, 0.3675, 0.6578], ["H", "2a", 0.442, 0.2105, 0.0032], ["H", "2a", 0.4481, 0.4855, 0.5836], ["N", "2a", 0.3942, 0.0712, 0.977], ["N", "2a", 0.4157, 0.3358, 0.6025], ["Cl", "2a", 0.0151, 0.3565, 0.6563], ["Cl", "2a", 0.0913, 0.6815, 0.1621], ["Cl", "2a", 0.1814, 0.7615, 0.8568], ["Cl", "2a", 0.2706, 0.0089, 0.6881], ["Cl", "2a", 0.3773, 0.4487, 0.4059], ["Cl", "2a", 0.4768, 0.2137, 0.1769]]}}, "values": {"formation_energy_eV_per_atom": -0.138, "energy_above_hull_meV_per_atom": 221, "cohesive_energy_eV_per_atom": 4.73, "band_gap_eV": 3.32, "gap_is_direct": false, "least_direct_gap_eV": 3.45, "density_g_per_cm3": 1.83, "volume_Å3_per_atom": 12.7, "magnetic_order": "none", "covalent_groups_of_non_metals_per_formula_unit": {"C6H4Cl3N": 1}, "dimensions_of_bonding": 0, "is_polar": true, "nearest_neighbours_Å": {"H–N": 1.01, "C–H": 1.08, "C–N": 1.37, "C–C": 1.38, "C–Cl": 1.73}, "neighbours": {"C1, C4, C6, C7, C9 and C12": "2 C at 1.38 to 1.41 Å (121 to 123° apart) and 1 Cl at 1.73 to 1.74 Å", "C2, C3, C5 and C8": "1 H at 1.08 Å and 2 C at 1.38 to 1.39 Å (C–C–C 118 to 119°)", "C10 and C11": "1 N at 1.37 to 1.38 Å and 2 C at 1.40 to 1.41 Å", "H1, H2, H3 and H4": "1 C at 1.08 Å", "H5": "1 N at 1.01 Å, facing 1 Cl at 3.21 Å (N–H···Cl 114°, beyond van der Waals contact), with 1 Cl to the side at 2.54 Å (N–H···Cl 106°)", "H6 and H8": "1 N at 1.01 Å, facing 1 Cl at 2.62 to 2.64 Å (N–H···Cl 146 to 155°)", "H7": "1 N at 1.02 Å, facing 1 N at 2.26 Å (N–H···N 153°)", "N1 and N2": "2 H at 1.01 to 1.02 Å (113 to 114° apart) and 1 C at 1.37 to 1.38 Å", "Cl1, Cl2, Cl3, Cl4, Cl5 and Cl6": "1 C at 1.73 to 1.74 Å"}, "lowest_mixture_of_other_formulas": [{"formula": "NH4Cl", "space_group": "P-43m", "share_of_atoms": 0.429, "formation_energy_eV_per_atom": -0.706, "structure_is_from": "the Materials Project"}, {"formula": "C", "share_of_atoms": 0.381}, {"formula": "C2Cl6", "space_group": "Pnma", "share_of_atoms": 0.191, "formation_energy_eV_per_atom": -0.301, "structure_is_from": "the Materials Project"}], "energy_above_that_mixture_meV_per_atom": 221}, "measured": ["The calculation began from the structure of COD 2214103 (doi:10.1107/S1600536807030929).", "Measured: volume 13.11 Å³/atom (100 K, diffraction)."], "notes_on_the_results": {"notes": ["DFT reaches this structure both by itself and after a learned potential has taken the relaxation's first steps. No distortion of lower symmetry was looked for, except any that an order of spins or orbitals brings, so the crystal may be unstable against one.", "The strongest bonds, judged by their lengths, form separate C₆H₄NCl₃ groups, and the shortest contact between those is H–N at 2.26 Å. Between atoms other than H it is N–Cl at 3.09 Å.", "No moments survive from a start with parallel spins.", "The band gap is indirect, from the zone-boundary point k = (0.5, 0, −0.5) to the zone-boundary point k = (0.5, 0.5, 0). The least direct gap lies at the zone-boundary point k = (0.5, 0.5, 0). Here k is in the reciprocal axes of the conventional cell."]}, "run_times": {"relaxation_and_ground_state": ["The learned potential PET-MAD, first guess at the structure, which DFT may not use (56 atoms): 34 s on 4 vCPUs (AMD EPYC).", "r²SCAN+rVV10 single point, 2 runs (56 atoms, 18 k-points, spin-polarised): 16 to 45 s each on 16 vCPUs.", "r²SCAN+rVV10 relaxation, 4 runs (56 atoms): from 10 s (12 k-points, 4 steps) to 45 s (18 k-points, 9 steps) on 16 vCPUs, summing to 2.0 min.", "r²SCAN+rVV10 single point with band energies, 3 runs (56 atoms, 18 k-points): from 20 s (bands at 8 k-points) to 65 s (bands at 48 k-points) on 16 vCPUs, summing to 1.8 min.", "Together these used 80 vCPU-minutes."]}}